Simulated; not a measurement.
{"fragment": "SiHCl3", "formula": "SiHCl3", "covered_by": "Cl*, 12 in the cell, or 7.6 a nm²", "face": "MnP-type RhSi(011)", "about": "Part of a network of reactions for the thermal atomic layer deposition of RhSi on itself. The slab was cut from the crystal at rev-vdW-DF2's lattice (a = 5.570, b = 3.107, c = 6.393 Å), and is 7.0 Å thick, with its lowest 50% of atoms held and Si outermost. In rev-vdW-DF2 it had the lowest surface energy of 38 endings of 9 low-index faces that aren't polar, each in its smallest cell, at chemical potentials midway between those of the film's equilibria with its two neighbouring solids. In rev-vdW-DF2's tests of this slab with Cl, CO and an adatom, a finer k-mesh than the energies' moved an energy of adsorption by up to 0.02 eV (1.2%), and more held layers by 0.05 eV (3.8%), where the percentages are of those energies' mean size. The film is taken to be this form of the crystal, though it may grow in another, or be amorphous.", "method": "Plane-wave PAW DFT in our DFT code. rev-vdW-DF2 made the structures and vibrations, from starts that learned potentials proposed, and r²SCAN+rVV10, optB88-vdW and RPBE are single points on those structures. optB88-vdW is close kin to rev-vdW-DF2, so their agreement shows little. RPBE has no dispersion, so it binds large fragments too weakly, to the slab and to each other. A star marks what is adsorbed. Energies are electronic, with no zero-point energy unless they say so. PET-MAD ran with D3 dispersion. The slab is Rh48Si48, with its lowest 48 atoms held, in a cell of 1.58 nm² by 27.5 Å, with a dipole correction. Its k-mesh is 2×2 shifted for structures and 2×2 shifted for energies, which are extrapolated from a Gaussian smearing of 0.2 eV. Each energy had a search for lower electronic states. rev-vdW-DF2's also tested for a magnet, and the other methods have spin only where it found one. In a bond or a structure the slab's atoms are marked (s) and the layer's (l), and z is from the slab's highest atom under the layer alone. Atoms count as bonded within 1.22 times the sum of their covalent radii plus 0.1 Å, and hollows of different stacking aren't told apart. Wavenumbers are with the slab held still, so by the reduced mass the stretch of a bond to one of its atoms is too low, by up to about half where that atom is much the lighter. The layer is held still too, so the stretch of a heavy atom's bond to one of its light atoms can be several times too low. The layer's copies are spectators, and whatever the equation names is added to them. Every structure has that same count, which stay whole on the slab but are arranged anew, and its energy is taken against the layer alone, as its own search arranged it, which needn't be the lowest way. What is added can squeeze the spectators into the rest of a small cell, which can cost more than on a wide face at this coverage. Only a metal atom that is added, bare or in a complex, may bond to spectators, and not if one of its ligands is their like. Any other bond to one counts as another species, and so as another step. Whether such a layer would form, or last at a process's temperature, isn't tested here.", "the_layer_alone_in_rev-vdW-DF2": {"copies_by_their_bonds": {"Cl to 1 Si": 8, "Cl to 2 Rh": 4}}, "known_errors": ["Against 9 binding energies of H, O and small molecules on Ru, Rh and Ir, derived from measurements, the mean absolute error was 0.33 eV (29% of the mean size) in rev-vdW-DF2, 0.49 (43%) in r²SCAN+rVV10, 0.33 (29%) in optB88-vdW and 0.29 (25%) in RPBE. In rev-vdW-DF2, all of them were too strong. RPBE's error is mostly that of NH₃ and two alkanes, which it binds too weakly or not at all. In rev-vdW-DF2, 7 differences between them of over 0.2 eV (0.61 on average) were 25% off, and 100% had the right sign. So rev-vdW-DF2 missed our pass mark (0.2 eV and 25%, with differences under 50% off and 85% right in sign). Trends between faces are barely tested. No measured case had a halogen, a precursor or a large ligand, or was on Mo or a compound.", "That check is of clean faces. Among spectators only two values were checked, water's binding among O on Ru and CO's barrier to burning among O on Rh (with 0.44 of a layer, against the measured 0.5), and the mean absolute error was 0.18 eV (20% of the mean size) in rev-vdW-DF2, 0.33 (37%) in r²SCAN+rVV10, 0.18 (21%) in optB88-vdW and 0.27 (30%) in RPBE. These are too few for a pass.", "A lower arrangement may exist. A fragment that is no step's reactant has seldom had such a start.", "Of 161 random states and tops on covered faces, a search twice as long from another seed found one lower by over 0.1 eV for 29 (18%), by 1.12 eV at most, and only a higher one for 25. It found one for 1 of the 2 that had none.", "In 14 random cases with no spin in the narrower cells, VASP's r²SCAN+rVV10 gave the saddles' heights over their two ends within 0.008 eV of this program's on average (1.0% of their mean size), and 0.04 eV at worst."], "search": "The learned potential PET-MAD relaxed 56 starts, and then 32 changes to the lowest. The starts brought the free molecule down onto the layer or into a hole in it, or took its poses from the clean face, so a lower form may lie behind a barrier. Another learned potential relaxed the lowest again. DFT relaxed 5 of the proposed structures.", "reaction": "SiHCl3(g) → SiHCl3*", "its_energy_eV": {"covered": {"rev-vdW-DF2": -0.32, "r²SCAN+rVV10": -0.35, "optB88-vdW": -0.46, "RPBE": 0.18, "range": "0.64 eV, 195% of their mean size (0.14 eV without RPBE)", "signs": "differ, but only by RPBE's"}, "clean": {"rev-vdW-DF2": -0.49, "r²SCAN+rVV10": -0.55, "optB88-vdW": -0.58, "RPBE": 0.23}}, "rise_from_the_clean_face_eV": {"rev-vdW-DF2": 0.17, "r²SCAN+rVV10": 0.21, "optB88-vdW": 0.12, "RPBE": -0.05, "range": "0.26 eV, 189% of their mean size (0.09 eV without RPBE)", "signs": "differ, but only by RPBE's"}, "in_rev-vdW-DF2": {"bonded": "it lies clear of the slab", "bonded_on_the_clean_face": "H to 1 Rh", "bonds_to_the_slab_Å": "none, and the nearest contact is 5.09 Å", "own_bonds_Å": {"Cl1–Si2": 2.04, "Si2–H3": 1.48, "Si2–Cl4": 2.05, "Si2–Cl5": 2.04}, "bader_charge_e": 0.01, "bader_charges_e": {"Cl1": -0.72, "Si2": 2.81, "H3": -0.62, "Cl4": -0.73, "Cl5": -0.73}, "work_function_eV": {"the_layer_alone": 6.03, "with_it": 5.86}, "wavenumbers_cm-1": "11 16 23 35 41 44 164 165 238 469 567 568 768 773 2234", "to_the_nearest_spectators_Å": ["Cl1–Cl(l) 3.59", "Cl4–Cl(l) 3.66", "Cl1–Cl(l) 3.67"], "structure_Å": "Cl1 0.00 0.00 4.23; Si2 0.78 1.56 5.29; H3 1.17 1.10 6.64; Cl4 -0.63 3.03 5.47; Cl5 2.43 2.30 4.33; Cl(l) 1.36 1.08 1.09; Cl(l) -0.16 4.25 2.04; Cl(l) -0.81 -1.75 1.11"}, "notes": ["SiHCl3* is bound differently on the clean face (H to 1 Rh), so the two faces' values are of unlike states."], "run_times": ["a search for a fragment's layers with the learned potential PET-MAD (116 atoms): 2,883 s on 16 vCPUs (AMD EPYC).", "anneals by molecular dynamics, and relaxations with a learned potential, and not DFT (108 atoms): 26 s on one shared H100.", "relaxations with a learned potential, and not DFT, 2 runs (108 to 113 atoms): 1 to 2 s each on one shared H100.", "rev-vdW-DF2 relaxation of a slab in our DFT code, 9 runs (108 to 113 atoms): 94 to 482 s each on 16 vCPUs (AMD EPYC, Intel Xeon).", "rev-vdW-DF2 single point on a slab in our DFT code, with a search for lower electronic states, 4 runs (108 to 113 atoms): 49 to 339 s each on 16 vCPUs (AMD EPYC, Intel Xeon).", "a search for a fragment's poses with the learned potential PET-MAD (101 atoms): 666 s on 16 vCPUs (AMD EPYC).", "a search for a fragment's poses among spectators with the learned potential PET-MAD (113 atoms): 303 s on 16 vCPUs (AMD EPYC).", "r²SCAN+rVV10 single point on a slab in our DFT code, with a search for lower electronic states, 2 runs (108 to 113 atoms): 183 to 192 s each on 16 vCPUs (AMD EPYC).", "optB88-vdW single point on a slab in our DFT code, with a search for lower electronic states, 2 runs (108 to 113 atoms): 38 to 202 s each on 16 vCPUs (AMD EPYC, Intel Xeon).", "RPBE single point on a slab in our DFT code, with a search for lower electronic states, 2 runs (108 to 113 atoms): 32 to 71 s each on 16 vCPUs (Intel Xeon).", "rev-vdW-DF2 force constants of an adsorbate by finite differences in our DFT code (113 atoms): 1,281 s on 16 vCPUs (Intel Xeon)."]}